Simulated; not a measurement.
{"formula": "YSn3", "space_group": "Pm-3m", "property": "surface energy and work function", "of": {"face": "(1 0 0)", "terminations": ["YSn, with 2 Sn at 2.35 Å beneath it as cut", "2 Sn, with YSn at 2.35 Å beneath it as cut"]}, "method": {"name": "r²SCAN on a slab", "program": "dft", "known_error": "In our r²SCAN tests, work functions were 0.2 eV too low on average and up to 0.7 (37 faces of 16 crystals), and five elements' mean surface energies within 21% of measurement; compounds' are untested."}, "notes": ["The surface stress is rough: in our test on one face of a metal, it went from 0.8 to 1.9 N/m with the mesh and the thickness.", "The cut breaks 18.1 Sn–Sn (3.32 Å) and 18.1 Y–Sn (3.32 Å) bonds per nm², for the two new faces together.", "The slab's two sides differ, so its energy and stress are their means, and any pair of numbers is in the order of the terminations.", "The slab is bare and stoichiometric. A learned potential (PET-OMat) chose its cut and starting positions, from which r²SCAN relaxed it, with its middle held. A reconstruction may have been missed, and no other thickness was tried.", "The values leave out spin–orbit coupling.", "The remaining notes are on the crystal's structure and ground state.", "The measured crystal that matches it was made under high pressure, and may be only metastable at normal pressure.", "A real form can lie above another if it is made at high pressure or temperature. DFT can also misrank two forms, as r²SCAN puts rutile above anatase, and hcp Co above bcc.", "r²SCAN puts grey tin, the reference for Sn, about 0.1 eV per atom too far below white tin, the metal (against the real difference in Mehl et al., arXiv:2010.07168). So a metal's formation energy can be about 0.1 eV too high for each Sn atom, as our fit to measured intermetallics also finds, with a wide scatter. That changes its energy above the hull only where elemental Sn is a competing phase."], "caution": "The crystal's structure or ground state is in some doubt; see the notes after the results.", "structure": {"cell": {"a": 4.696}, "sites": [["Y", "1a", 0, 0, 0], ["Sn", "3c", 0, 0.5, 0.5]], "relaxed_in": "r²SCAN", "starting_structure": "a measured one from the Crystallography Open Database", "slab": {"atoms": 12, "thickness_A": 14.1, "surface_cell": {"a": 4.7, "b": 4.7, "gamma": 90.0}}}, "values": {"mean_surface_energy_J_per_m2": 0.59, "work_function_eV": [3.65, 4.4], "mean_tensile_surface_stress_averaged_over_directions_N_per_m": 1.9, "outer_atoms_move_out_from_slab_middle_A": [{"Y": -0.28, "Sn": 0.1}, {"Sn": 0.12}]}, "ground_state": {"method": "r²SCAN", "program": "dft", "energy_above_hull_meV_per_atom": 82, "magnetic_order": "none"}, "notes_on_the_results": {"notes": ["Another cut of this face gives 0.53 J/m².", "The remaining notes are on the crystal's structure and ground state.", "Another structure of this formula, one built by analogy with a form of YGe₃, in space group Cmcm, lies 77 meV per atom below the crystal."]}, "run_times": {"this_property": ["The learned potential PET-OMat, first guess at the structure, which DFT may not use (4 atoms): 11 s on 4 vCPUs (AMD EPYC).", "The learned potential PET-OMat, screening and relaxations of candidate slabs, 3 runs (at most 112 atoms): from 24 s (1 face) to 64 s (9 faces) on 16 vCPUs, summing to 2.0 min.", "r²SCAN relaxation in a fixed cell (24 atoms, 36 k-points, cell with vacuum, 5 steps): 73 s on 4 vCPUs (Intel Xeon Platinum 8259CL).", "r²SCAN single point, 3 runs: from 12 s (4 atoms, 1,944 k-points) to 97 s (8 atoms, 1,080 k-points) on 4 vCPUs, summing to 2.9 min.", "r²SCAN relaxation in a fixed cell, 5 runs (cell with vacuum): from 13 s (12 atoms, 64 k-points, 6 steps) to 70 s (40 atoms, 24 k-points, 6 steps) on 16 vCPUs (AMD EPYC), summing to 3.8 min.", "r²SCAN single point, 4 runs: from 12 s (4 atoms, 2,016 k-points) to 34 s (12 atoms, 144 k-points, cell with vacuum) on 4 vCPUs (AMD EPYC), summing to 1.8 min.", "r²SCAN single point, 4 runs (cell with vacuum): from 42 s (20 atoms, 108 k-points) to 77 s (40 atoms, 54 k-points) on 16 vCPUs (AMD EPYC), summing to 4.0 min.", "Together these used 3.0 vCPU-hours.", "These runs were for 6 cuts of its faces together."]}}